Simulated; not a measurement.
{"formula": "Ag3InAl", "space_group": "P2_1/c", "property": "relaxed structure and formation energy", "method": {"name": "r²SCAN", "program": "dft", "known_error": "On alloys and other crystals with few anions or none in our tests, it missed measured formation enthalpies by 0.05 eV per atom and volumes by 1.5% on average. Its competing phases and elements may have used any of our builds. Put on one zero, their energies agreed within 0.13 meV per atom in nine of ten, but about one magnetic run in fifty ended in another state."}, "notes": ["A learned potential took the relaxation's first steps, and DFT finished it. No distortion of lower symmetry was looked for, except any that an order of spins or orbitals brings, so the crystal may be unstable against one.", "The hull is built from a list of measured and predicted phases of these elements, in the same method. Most of those were relaxed by a learned potential and then loosely by DFT, which in a few left the potential's cell as it was.", "In our tests the cohesive energies of 22 transition metals missed by 0.4 eV per atom on average, and a compound carries its elements' errors in proportion.", "The states at the Fermi level are averaged over about 0.1 eV.", "A label such as Ag1 counts that element's sites, in the structure's order.", "The formation energy is relative to fcc Ag, tetragonal In and fcc Al.", "Our list of phases has no other structure of this formula, so none was compared."], "structure": {"cell": {"a": 7.269, "b": 5.8, "c": 9.773, "beta": 119.25}, "sites": [["Ag", "4e", 0.0057, 0.126, 0.2513], ["Ag", "4e", 0.2142, 0.1281, 0.0597], ["Ag", "4e", 0.4024, 0.6281, 0.8536], ["In", "4e", 0.2082, 0.6353, 0.0559], ["Al", "4e", 0.3846, 0.1236, 0.8574]], "relaxed_in": "r²SCAN", "before_relaxation": {"source": "a calculated one from the Alexandria database", "space_group": "P2_1/c", "cell": {"a": 7.339, "b": 5.932, "c": 9.776, "beta": 118.95}, "sites": [["Ag", "4e", 0.0062, 0.1258, 0.2515], ["Ag", "4e", 0.2148, 0.1278, 0.0573], ["Ag", "4e", 0.4041, 0.6276, 0.8513], ["In", "4e", 0.2064, 0.6368, 0.053], ["Al", "4e", 0.3827, 0.1237, 0.8552]]}}, "values": {"formation_energy_eV_per_atom": 0.01, "energy_above_hull_meV_per_atom": 72, "cohesive_energy_eV_per_atom": 2.91, "band_gap_eV": 0.0, "states_at_fermi_level_per_eV_per_atom": 0.29, "unenhanced_sommerfeld_coefficient_mJ_per_K2_per_mol_of_atoms": 0.69, "density_g_per_cm3": 8.6, "volume_Å3_per_atom": 17.98, "magnetic_order": "none", "dimensions_of_bonding": 3, "is_polar": false, "nearest_neighbours_Å": {"Ag–Al": 2.8, "Ag–In": 2.86}, "neighbours": {"Ag1": "2 Al at 2.82 and 2.89 Å, 7 Ag at 2.90 to 3.04 Å and 3 In (1 at 2.96, 1 at 2.97 and 1 at 3.01 Å) [cuboctahedron]", "Ag2": "3 Al (1 at 2.80, 1 at 2.92 and 1 at 3.00 Å), 3 In (1 at 2.86, 1 at 2.94 and 1 at 3.03 Å) and 6 Ag at 2.86 to 3.12 Å [cuboctahedron]", "Ag3": "4 Al at 2.86 to 3.13 Å, 5 Ag at 2.86 to 2.99 Å and 3 In (1 at 2.89, 1 at 2.94 and 1 at 2.95 Å) [cuboctahedron]", "In": "9 Ag at 2.86 to 3.03 Å, 2 Al at 2.98 and 3.00 Å and 1 In at 3.10 Å [cuboctahedron]", "Al": "9 Ag at 2.80 to 3.13 Å, 1 Al at 2.84 Å and 2 In at 2.98 and 3.00 Å [cuboctahedron]"}, "lowest_mixture_of_other_formulas": [{"formula": "Ag3Al", "space_group": "R3", "share_of_atoms": 0.6, "formation_energy_eV_per_atom": -0.064, "structure_is_from": "the Materials Project"}, {"formula": "AgIn2", "space_group": "Fm-3m", "share_of_atoms": 0.3, "formation_energy_eV_per_atom": -0.066, "structure_is_by_analogy": true}, {"formula": "AgAl", "space_group": "Pmmn", "share_of_atoms": 0.1, "formation_energy_eV_per_atom": -0.043, "structure_is_from": "Alexandria"}], "energy_above_that_mixture_meV_per_atom": 72}, "notes_on_the_results": {"notes": ["The AgIn₂ in the mixture lies 19 meV per atom below a measured form, which is in space group I4/mcm (COD 1509415).", "No lower state came from starting with parallel or opposed spins.", "Its electrons could fill whole bands, but these overlap the next by at least 1.63 eV."]}, "run_times": {"relaxation_and_ground_state": ["The learned potential PET-MAD, first guess at the structure, which DFT may not use (20 atoms): 10 s on 4 vCPUs (AMD EPYC).", "r²SCAN single point (20 atoms, 24 k-points, spin-polarised): 41 s on 4 vCPUs (Intel Xeon).", "r²SCAN single point, 11 runs: from 8 s (20 atoms, 90 k-points, light settings) to 64 s (40 atoms, 48 k-points, spin-polarised, light settings) on 16 vCPUs, summing to 4.8 min.", "r²SCAN relaxation, 2 runs (20 atoms, 5 steps): 18 s (120 k-points) and 49 s (240 k-points) on 16 vCPUs (Intel Xeon).", "r²SCAN single point with band energies (20 atoms, 120 k-points, bands at 200 k-points): 39 s on 16 vCPUs (Intel Xeon).", "Together these used 1.8 vCPU-hours."]}}